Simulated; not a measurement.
{"formula": "La6NiRh2", "space_group": "P2_1/c", "property": "plasma frequency and Fermi velocity", "method": {"name": "r²SCAN", "program": "The DFT code and BoltzTraP2 26.3.1", "known_error": "In our tests on 28 metals, its plasma frequencies missed the measured ones by 13% in the median and were mostly too high, most of all in the magnets Fe and FeSn, at 1.7 and 2.6 times the measured."}, "notes": ["BoltzTraP2 interpolated the bands from 2219 irreducible k-points. The sums over the Fermi surface are at 300 K, without spin–orbit coupling. The plasma frequency is Drude's, unscreened. All electrons are taken to have one mean free path λ, which isn't calculated. Correlations that make electrons heavier are left out.", "These are the figures of the magnetic order that is given, and can change much with that order."], "caution": "The crystal's structure or ground state is in some doubt; see the notes after the results.", "structure": {"cell": {"a": 6.868, "b": 7.419, "c": 12.339, "beta": 120.81}, "sites": [["La", "4e", 0.0814, 0.0609, 0.2502], ["La", "4e", 0.2652, 0.6765, 0.0843], ["La", "4e", 0.3871, 0.1747, 0.0669], ["Ni", "2a", 0, 0, 0], ["Rh", "4e", 0.3271, 0.1156, 0.7847]], "relaxed_in": "r²SCAN", "starting_structure": "a calculated one from the Alexandria database"}, "values": {"plasma_frequency_eV": 1.9, "rms_fermi_velocity_1e5_m_per_s": 1.99, "resistivity_times_mean_free_path_1e-16_ohm_m2": 29.3, "lowest_plasma_frequency_eV": 1.88, "highest_plasma_frequency_eV": 1.95, "resistivity_times_mean_free_path_along_best_axis_1e-16_ohm_m2": 27.7, "resistivity_times_mean_free_path_along_worst_axis_1e-16_ohm_m2": 30.7, "spin_polarisation_of_current_percent": 4}, "ground_state": {"method": "r²SCAN", "program": "dft", "energy_above_hull_meV_per_atom": 44, "magnetic_order": "ferromagnetic", "kind_of_order_is_decided_in_this_method": false}, "notes_on_the_results": {"notes": ["The plasma frequency is 1.95 eV at 5° from the normal to the ab plane and 1.88 across that direction, with a root mean square of 1.90.", "The resistivity times λ is 27.7 × 10⁻¹⁶ Ω m² at 13° from c, 29.6 at 13° from the normal to the bc plane and 30.7 along b, with a harmonic mean of 29.3.", "The mean plasma frequency is 1.38 eV for the majority spin and 1.32 eV for the minority spin, which add in squares. In these sums the two spins have 0.51 and 0.54 states per eV and atom, with root-mean-square velocities of 2.07 and 1.92 × 10⁵ m/s. With one relaxation time, the current's spin polarisation is 4%, in favour of the majority spin.", "The remaining notes are on the crystal's structure and ground state.", "The magnetic order is undecided, since a rougher run with opposed spins, which are slight within the atomic spheres, ended near or below parallel spins and wasn't followed up. DFT often gives a metal weak moments that the real one lacks, so this one's may not be real."]}, "run_times": {"this_property": ["r²SCAN single point with band energies, 16 runs (18 atoms, 168 k-points, spin-polarised): from 3.0 min (bands at 45 k-points) to 9.6 min (bands at 320 k-points) on 16 vCPUs (Intel Xeon), summing to 90 min.", "BoltzTraP2, band interpolation and Boltzmann transport, 5 runs (18 atoms): from 4 s (25 bands, 45 irreducible k-points) to 25 s (26 bands, 2,219 irreducible k-points) on 4 vCPUs (Intel Xeon), summing to 50 s.", "Together these used 24 vCPU-hours."]}}